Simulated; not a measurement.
{"formula": "Nd5Mg41", "space_group": "I4/m", "property": "electric field gradients and quadrupole couplings", "method": {"name": "r²SCAN", "program": "our DFT code", "known_error": "In our tests on 74 crystals, 83 quadrupole couplings of various elements lay typically 10% from the measured ones, and within 25% four times in five, though small ones can be far off."}, "notes": ["The gradients are for atoms at rest. Vzz is the tensor's principal value of largest size. A coupling is the size of eQVzz/h, for the isotope's tabulated quadrupole moment Q (Stone, IAEA, INDC(NDS)-0833, 2021). A site's number counts its element's sites in the structure's order.", "In our tests on five metals of lanthanides with 4f in the core, each relaxed in both codes, our DFT code's and VASP's gradients at atoms other than the lanthanide and Pt differed by up to a quarter, and small ones and their asymmetries by more.", "Any hyperfine field from the 4f moments of Nd is left out.", "The remaining notes are on the crystal's structure and ground state.", "Nd is calculated as trivalent, with its 4f electrons held in the core, so their moment and levels are left out. Its PAW file is pslibrary's, regenerated with an added f projector that was set by agreement with VASP."], "caution": "Some of these results are doubtful; see the notes after them.", "values": {"sites": {"Nd1": {"Vzz_1e21_V_per_m2": null}, "Nd2": {"Vzz_1e21_V_per_m2": null}, "Mg1": {"Vzz_1e21_V_per_m2": 0.53, "asymmetry": 0.0, "Vzz_axis": "along c", "isotope": "25Mg", "quadrupole_coupling_size_MHz": 2.54, "highest_NQR_line_MHz": 0.762}, "Mg2": {"Vzz_1e21_V_per_m2": 0.92, "asymmetry": 0.84, "Vzz_axis": "at 69° to its shortest bond (to Mg)", "isotope": "25Mg", "quadrupole_coupling_size_MHz": 4.41, "highest_NQR_line_MHz": 1.2}, "Mg3": {"Vzz_1e21_V_per_m2": -0.41, "asymmetry": 0.16, "Vzz_axis": "at right angles to c", "isotope": "25Mg", "quadrupole_coupling_size_MHz": 1.98, "highest_NQR_line_MHz": 0.591}, "Mg4": {"Vzz_1e21_V_per_m2": -0.63, "asymmetry": 0.13, "Vzz_axis": "at right angles to c", "isotope": "25Mg", "quadrupole_coupling_size_MHz": 3.03, "highest_NQR_line_MHz": 0.907}, "Mg5": {"Vzz_1e21_V_per_m2": 0.26, "asymmetry": 0.37, "Vzz_axis": "at right angles to c", "isotope": "25Mg", "quadrupole_coupling_size_MHz": 1.24, "highest_NQR_line_MHz": 0.362}, "Mg6": {"Vzz_1e21_V_per_m2": 0.65, "asymmetry": 0.56, "Vzz_axis": "at 61° to its shortest bond (to Mg)", "isotope": "25Mg", "quadrupole_coupling_size_MHz": 3.12, "highest_NQR_line_MHz": 0.889}, "Mg7": {"Vzz_1e21_V_per_m2": -0.65, "asymmetry": 0.17, "Vzz_axis": "at right angles to c", "isotope": "25Mg", "quadrupole_coupling_size_MHz": 3.14, "highest_NQR_line_MHz": 0.938}, "Mg8": {"Vzz_1e21_V_per_m2": 0.91, "asymmetry": 0.29, "Vzz_axis": "at 81° to its shortest bond (to Mg)", "isotope": "25Mg", "quadrupole_coupling_size_MHz": 4.4, "highest_NQR_line_MHz": 1.3}}}, "structure": {"cell": {"a": 14.676, "c": 10.352}, "sites": [["Nd", "2a", 0, 0, 0], ["Nd", "8h", 0.236, 0.4289, 0], ["Mg", "2b", 0, 0, 0.5], ["Mg", "8f", 0.25, 0.25, 0.25], ["Mg", "8h", 0.0107, 0.5969, 0], ["Mg", "8h", 0.1218, 0.2209, 0], ["Mg", "8h", 0.2162, 0.6599, 0], ["Mg", "16i", 0.0612, 0.7727, 0.1468], ["Mg", "16i", 0.0764, 0.136, 0.3095], ["Mg", "16i", 0.0764, 0.3671, 0.2577]], "relaxed_in": "r²SCAN", "starting_structure": "a calculated one from the Materials Project"}, "ground_state": {"method": "r²SCAN", "program": "our DFT code", "energy_above_hull_meV_per_atom": 0, "magnetic_order_without_4f_moments": "none"}, "notes_on_the_results": {"notes": ["In 10²¹ V/m², Vzz comes out as +7.38 (asymmetry 0.00) at Nd1 and +2.69 (asymmetry 0.77) at Nd2. That isn't given as a value, since the 4f electrons are frozen as a round shell, which leaves out their own gradient.", "At Mg3, a coarser mesh of k-points changes the gradient by 6%.", "At Mg5, a coarser mesh of k-points changes the gradient by 12%.", "Where the asymmetry is near 1, Vzz's sign and axis say little."]}, "run_times": {"this_property": ["Our DFT code, r²SCAN single point with electric field gradients, 2 runs (46 atoms): 11 s (45 k-points) and 16 s (96 k-points) on 16 vCPUs (AMD EPYC)."]}}